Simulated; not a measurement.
{"subject": "Segregation of C to the coincidence interface of Ir(111) with two sheets of graphene", "series": ["Guests at the coincidence interface of Ir(111) with two sheets of graphene, in which the guest changes", "C at the interfaces of Ir (fcc), in which the other material or the faces that meet changes"], "method": "Plane-wave PAW r²SCAN+rVV10, at a cutoff of 570 eV, with no spin–orbit coupling, zero-point energy or entropy. The periodic cell has 142 sites and one guest for every 0.83 nm² of the interface, 9.8 Å from its images. Its size is fixed, and its second interface, whose atoms are held, is 14.4 Å away across the Ir. The learned potential PET-MAD proposed forms at the interface from 58 starts. r²SCAN+rVV10 relaxed 7 of those forms, mostly the likeliest to be lowest. The perfect crystal, in a cell of 108 sites, was searched likewise. The starts had the guest both on sites and in holes, and an atom that it replaces goes to the perfect crystal. A guest beside a vacancy wasn't tried, and a large one may lie lower there. Nor was it tried on the sites of the C or inside that, where it may lie lower. Relaxations ran to 0.015 eV/Å, looser than the program's default, on 6 k-points with a Gaussian smearing of 0.25 eV. Each energy is a single point on 36 k-points, at a smearing of 0.15 eV, with a search for lower electronic states, extrapolated to no smearing. In those the program solves a few k-points and interpolates to the rest, which isn't its default, and the search's trials take a coarser mesh. The other cells' meshes are about as dense. The other methods are such single points on r²SCAN+rVV10's lowest structures, scaled to their own volume of Ir: rev-vdW-DF2 (390 eV, lengths × 1.0068) and RPBE+D4 (390 eV, lengths × 0.9969). Neighbours are an element's atoms up to 1.25 times as far as its nearest. A segregation energy is a form's energy less that of the guest's lowest form in the perfect crystal, so a negative one means that the interface binds it. Whether the guest would dissolve or precipitate isn't tested.", "known_errors": "In our tests on 6 cases at interfaces, twice the area moved the lowest segregation energy by 0.04 eV on average (8% of the mean size, and at most 0.11 eV), and the change in the work of separation by 0.07 eV on average (8% of the mean size, and at most 0.18 eV). Harder searches on other potentials found a form over 0.05 eV lower, in the bulk or at the interface, in none of 20 random cases, and on the faces in 4 of 20. None of those tests had a compound wire or SiO2. ", "lab_check": "Too few measurements could be compared to pass or fail our segregation energies at interfaces. Against the only one, a loosely measured enthalpy at Al's interface with Al₂O₃, r²SCAN bound the guest too weakly, by 57% of the measured size.", "clean_interface": {"method": "r²SCAN+rVV10", "surface_cells_of_wire_and_partner": [13, 16], "angle_between_their_shortest_lattice_vectors_deg": 13.9, "wire_strain_percent": 0, "partner_principal_strains_percent": [-0.5, -0.5], "wire_thickness_A": 14.4, "partner_thickness_A": 6.8, "wire_atoms_in_a_full_layer": 13, "wire_atoms_added_at_the_interface": 0, "wires_outer_layers": [{"atoms": 13, "spacing_from_the_partners_first_layer_A": 3.46}], "pairs_across_the_interface": {"Ir-C": {"shortest_A": 3.44}}, "work_of_separation_J_m2": 0.58, "work_of_parting_one_layer_within_the_wire_J_m2": 6.01, "found_by": "learned potentials' searches over translations and the number of the wire's atoms, with the lowest forms relaxed in r²SCAN+rVV10. The orientation and termination were chosen, and the interface was kept sharp."}, "in_the_perfect_crystal": [{"form": "interstitial", "r²SCAN+rVV10": {"nearest_site_of_the_clean_cell_A": 1.92, "guest_to_neighbours_A": {"Ir": [2.03, 2.03, 2.03, 2.03, 2.03, 2.03]}, "guest_Voronoi_volume_A3": 8.3, "largest_move_of_the_host_A": 0.11, "guest_Bader_charge_e": -0.67, "guest_Hirshfeld_moment_muB": 0.0}, "rev-vdW-DF2": {"guest_Hirshfeld_moment_muB": 0.0}, "RPBE+D4": {"guest_Hirshfeld_moment_muB": 0.0}}, {"form": "interstitial", "r²SCAN+rVV10": {"nearest_site_of_the_clean_cell_A": 1.66, "guest_to_neighbours_A": {"Ir": [1.89, 1.89, 1.89, 1.89]}, "guest_Voronoi_volume_A3": 10.1, "largest_move_of_the_host_A": 0.23, "guest_Bader_charge_e": -0.51, "guest_Hirshfeld_moment_muB": 0.0, "above_the_lowest_eV": 0.7}}], "at_the_interface": [{"form": "interstitial, 0.7 Å from the plane", "such_places_per_nm2": 3.63, "r²SCAN+rVV10": {"nearest_site_of_the_clean_cell_A": 1.85, "guest_to_neighbours_A": {"Ir": [1.92, 1.92, 1.92], "C": [2.62, 2.84, 3.0, 3.03]}, "guest_Voronoi_volume_A3": 13.4, "largest_move_of_the_host_A": 0.17, "guest_Bader_charge_e": -0.5, "guest_Hirshfeld_moment_muB": 0.0, "segregation_energy_eV": -2.26}, "rev-vdW-DF2": {"guest_Hirshfeld_moment_muB": 0.0}, "RPBE+D4": {"guest_Hirshfeld_moment_muB": 0.0}}, {"form": "interstitial, 0.7 Å from the plane", "such_places_per_nm2": 3.63, "r²SCAN+rVV10": {"nearest_site_of_the_clean_cell_A": 1.84, "guest_to_neighbours_A": {"Ir": [1.92, 1.92, 1.92]}, "guest_Voronoi_volume_A3": 13.3, "largest_move_of_the_host_A": 0.26, "guest_Bader_charge_e": -0.5, "guest_Hirshfeld_moment_muB": 0.0, "segregation_energy_eV": -2.21}}, {"form": "interstitial, 0.7 Å from the plane", "such_places_per_nm2": 3.63, "r²SCAN+rVV10": {"nearest_site_of_the_clean_cell_A": 1.85, "guest_to_neighbours_A": {"Ir": [1.92, 1.92, 1.92]}, "guest_Voronoi_volume_A3": 13.4, "largest_move_of_the_host_A": 0.23, "guest_Bader_charge_e": -0.5, "guest_Hirshfeld_moment_muB": 0.0, "segregation_energy_eV": -2.19}}, {"form": "interstitial, 0.7 Å from the plane", "such_places_per_nm2": 3.63, "r²SCAN+rVV10": {"nearest_site_of_the_clean_cell_A": 1.84, "guest_to_neighbours_A": {"Ir": [1.92, 1.92, 1.92]}, "guest_Voronoi_volume_A3": 13.3, "largest_move_of_the_host_A": 0.26, "guest_Bader_charge_e": -0.5, "guest_Hirshfeld_moment_muB": 0.0, "segregation_energy_eV": -2.18}}, {"form": "interstitial, 0.7 Å from the plane", "such_places_per_nm2": 1.21, "r²SCAN+rVV10": {"nearest_site_of_the_clean_cell_A": 1.86, "guest_to_neighbours_A": {"Ir": [1.91, 1.91, 1.91], "C": [2.6, 2.92, 2.95, 2.95]}, "guest_Voronoi_volume_A3": 13.1, "largest_move_of_the_host_A": 0.15, "guest_Bader_charge_e": -0.51, "guest_Hirshfeld_moment_muB": 0.0, "segregation_energy_eV": -2.02}}, {"form": "off its site, 0.8 Å from the plane, with one Ir site left empty 3.2 Å away", "such_places_per_nm2": 3.63, "r²SCAN+rVV10": {"site_without_the_guest": {"neighbours": "9 Ir at a mean 2.70 Å and 9 C at a mean 3.96 Å", "Voronoi_volume_A3": 17.5}, "guest_off_that_site_A": 3.22, "guest_to_neighbours_A": {"Ir": [1.89, 1.9, 1.93]}, "guest_Voronoi_volume_A3": 13.4, "largest_move_of_the_host_A": 0.18, "guest_Bader_charge_e": -0.54, "guest_Hirshfeld_moment_muB": 0.0, "segregation_energy_eV": -0.4}}], "lowest_form": {"segregation_energy_eV": {"r²SCAN+rVV10": -2.26, "rev-vdW-DF2": -2.02, "RPBE+D4": -2.21}, "agreement": "The methods agree on the sign. In r²SCAN+rVV10, rev-vdW-DF2 and RPBE+D4 the interface binds the guest. They span 0.24 eV, or 11% of the largest."}, "cohesion": {"method": "The cell is parted between its two materials by 13 Å of vacuum, with a dipole correction, and relaxed. The change in the work of separation is the guest's energy on the faces less that in its lowest form at the interface (Rice and Wang's measure), so a positive one strengthens it and a negative one embrittles it. This is ideal brittle parting, with no plasticity, and it matters only as far as the guest gathers there. r²SCAN+rVV10 relaxed 6 of the potential's forms on the faces. The two materials stay joined at the cell's second interface.", "lab_check": "This sort missed its lab check, of the sign of a guest's effect on adhesion. With the guest in the lowest form that counted on either face, r²SCAN (in some cases r²SCAN+rVV10) had the right sign in 12 of 13 cases where it lowers a measured adhesion, and in 6 of 11 where it raises one (3 of 11 before we found values on oxides' faces unsound, and stopped counting them). With the guest kept on the wire's face those were 9 of 13 and 9 of 11. Most of the measurements are loose, and a bare face can be far more reactive than a real one.", "doubts": ["Some of these results are doubtful; see the notes after them."], "with_the_guest_on_the_face_of_the_wire": {"form": "added, 1.1 Å beyond the outermost plane of the face of Ir", "r²SCAN+rVV10": {"guest_to_neighbours_A": {"Ir": [1.93, 1.93, 1.93]}, "largest_move_of_the_host_A": 0.11, "guest_Bader_charge_e": -0.48, "guest_Hirshfeld_moment_muB": 0.0, "change_in_work_function_eV": 0.05, "segregation_energy_eV": -2.44}, "rev-vdW-DF2": {"guest_Hirshfeld_moment_muB": 0.0}, "RPBE+D4": {"guest_Hirshfeld_moment_muB": 0.0}, "change_in_work_of_separation_eV_per_guest": {"r²SCAN+rVV10": -0.18, "rev-vdW-DF2": -0.12, "RPBE+D4": -0.14}, "at_this_coverage": {"r²SCAN+rVV10": {"J_m2": -0.03, "percent_of_the_clean_work": -6.0}}, "agreement": "The methods agree on the sign. In r²SCAN+rVV10, rev-vdW-DF2 and RPBE+D4 it lowers the work of separation of the interface. They span 0.06 eV, or 33% of the largest."}, "with_the_guest_on_the_face_of_the_other_material": {"form": "added, 1.7 Å beyond the outermost plane of the face of C", "r²SCAN+rVV10": {"guest_to_neighbours_A": {"C": [1.51, 1.51]}, "largest_move_of_the_host_A": 0.48, "guest_Bader_charge_e": -0.04, "guest_Hirshfeld_moment_muB": 0.32, "change_in_work_function_eV": 0.86, "segregation_energy_eV": 3.92}, "rev-vdW-DF2": {"guest_Hirshfeld_moment_muB": 0.24}, "RPBE+D4": {"guest_Hirshfeld_moment_muB": 0.26}, "change_in_work_of_separation_eV_per_guest": {"r²SCAN+rVV10": 6.18, "rev-vdW-DF2": 5.94, "RPBE+D4": 6.03}, "at_this_coverage": {"r²SCAN+rVV10": {"J_m2": 1.2, "percent_of_the_clean_work": 206.3}}, "agreement": "The methods agree on the sign. In r²SCAN+rVV10, rev-vdW-DF2 and RPBE+D4 it raises the work of this parting, which isn't the easiest. They span 0.24 eV, or 4% of the largest."}, "notes_on_the_results": {"doubts": ["In r²SCAN+rVV10, on the faces, the final single point has forces of up to 0.39 eV/Å, so the form may lie somewhat lower."]}}, "structure": {"about": "The lowest form at the interface, relaxed in r²SCAN+rVV10, in Å, from the guest outwards. The interface is normal to z.", "cell": [[9.488, 2.348, 0.0], [-6.777, 7.043, 0.0], [0.0, 0.0, 21.22]], "atoms": "C 0.00 0.00 0.00; Ir 1.44 -0.82 -0.97; Ir -1.43 -0.83 -0.97; Ir 0.00 1.66 -0.97; C -0.22 -0.15 2.61; C 0.80 0.83 2.59; C 0.12 -1.52 2.59; C -1.58 0.25 2.57; Ir 0.00 0.01 -3.22; Ir 0.01 -3.18 -1.03; Ir -2.75 1.59 -1.02; Ir 2.76 1.60 -1.02; C 2.15 0.44 2.54; C 0.46 2.20 2.54; C 1.47 -1.91 2.55; C -1.91 1.61 2.52; C 2.49 -0.93 2.52; C -0.90 -2.49 2.54; C -2.59 -0.73 2.52; C -0.90 2.59 2.51; C -2.25 -2.10 2.51; Ir 1.35 -2.33 -3.18; Ir -2.69 0.01 -3.18; Ir -1.34 -2.34 -3.19; Ir 1.36 2.34 -3.18; Ir -1.35 2.34 -3.18; Ir 2.71 0.01 -3.18; Ir -4.07 -0.78 -1.01; Ir -2.71 -3.14 -1.01; Ir 2.72 -3.13 -1.01; C 3.17 1.42 2.49; Ir 1.36 3.93 -1.01; Ir 4.09 -0.77 -1.01; Ir -1.36 3.93 -1.01; C 1.47 3.18 2.49; C 1.81 -3.27 2.50; C -3.27 2.01 2.48; C -0.56 -3.86 2.49; C -3.95 -0.34 2.47; C 2.83 2.79 2.48; C 3.85 -1.32 2.48; C -1.24 3.96 2.47; C -4.29 1.03 2.47; C 4.52 1.03 2.47; C 1.14 4.55 2.48; C 4.86 -0.34 2.47; C -3.61 3.38 2.47; C 4.18 -2.69 2.47; Ir 0.01 -1.57 -5.39; Ir -1.36 0.79 -5.39; Ir 1.37 0.79 -5.39; Ir 4.07 -2.34 -3.19; Ir -4.06 2.36 -3.19; Ir -5.42 1.57 -1.01; C 0.69 0.79 5.79; C 1.03 -0.58 5.80; C -0.67 1.18 5.80; C 0.01 -1.56 5.81; C -1.69 0.21 5.79; C -1.35 -1.16 5.80; Ir -2.70 -1.56 -5.39; Ir 2.72 -1.56 -5.39; Ir 0.00 3.14 -5.39; C 1.70 1.77 5.77; Ir -5.41 0.00 -3.19; Ir 5.43 0.01 -3.19; C -5.64 1.42 2.46; C 2.38 -0.97 5.79; C -1.01 2.55 5.79; C 0.35 -2.93 5.80; C -3.04 0.60 5.77; C -2.36 -2.14 5.79; C 3.06 1.38 5.75; C 3.40 0.01 5.77; C 1.37 3.14 5.77; C 6.22 -0.73 2.47; C 0.01 3.53 5.79; Ir 1.36 -3.91 -5.38; Ir -4.07 0.79 -5.38; Ir -1.35 -3.91 -5.39; Ir -2.71 3.14 -5.39; Ir 2.72 3.14 -5.38; Ir 4.08 0.79 -5.39; C 2.72 -2.34 5.80; C 1.70 -3.32 5.79; C -2.36 2.94 5.79; C -3.38 1.97 5.77; C -0.67 -3.90 5.79; C -5.98 2.79 2.48; C -4.06 -0.38 5.75; C -2.02 -3.51 5.80; C -3.72 -1.75 5.77; C 6.56 -2.10 2.47; C 4.75 -0.38 5.77; C 4.07 -2.73 5.79; Ir -1.35 -0.77 -7.61; Ir 1.36 -0.77 -7.61; Ir 0.01 1.57 -7.61; Ir 5.43 -1.56 -5.38; C -4.74 2.36 5.77; Ir -6.78 2.35 -3.19; Ir 6.78 -2.35 -3.18; C -5.41 0.01 5.75; C 5.09 -1.75 5.79; Ir 0.00 -3.12 -7.61; Ir -2.70 1.57 -7.61; Ir 2.71 1.57 -7.61; C -5.75 1.38 5.75; Ir -2.70 -3.12 -7.61; Ir -4.06 -0.78 -7.61; Ir 2.72 -3.12 -7.61; Ir 4.07 -0.77 -7.61; Ir -1.35 3.92 -7.61; Ir 1.36 3.92 -7.61; C 6.45 -2.14 5.79; C -7.11 1.77 5.77; Ir 0.01 -1.56 9.24; Ir -1.35 0.79 9.24; Ir 1.36 0.80 9.24; Ir -5.42 1.57 -7.60; Ir -2.70 -1.56 9.24; Ir 2.72 -1.55 9.24; Ir 0.01 3.14 9.24; Ir 0.01 0.01 -9.81; Ir -1.34 -3.90 9.24; Ir 1.37 -3.90 9.24; Ir -2.70 3.14 9.24; Ir -4.06 0.79 9.25; Ir 4.07 0.79 9.25; Ir 2.72 3.14 9.25; Ir -2.70 0.01 -9.80; Ir 1.36 -2.34 -9.80; Ir -1.35 -2.34 -9.81; Ir 1.36 2.36 -9.81; Ir 2.72 0.01 -9.81; Ir -1.35 2.36 -9.81; Ir 5.43 -1.56 9.24; Ir -4.06 2.36 -9.80; Ir 4.07 -2.34 -9.81; Ir -5.42 0.01 -9.80; Ir 5.43 0.01 -9.81; Ir -6.77 2.36 -9.80; Ir 6.79 -2.34 -9.81"}, "run_times": ["r²SCAN+rVV10 stresses of the perfect crystal, for its lattice, in the DFT code (1 atoms): 8 s on 16 vCPUs (AMD EPYC).", "relaxations with the learned potential PET-MAD, which propose the guest's sites, 3 runs (108 to 142 atoms): 63 to 231 s each on 16 vCPUs (AMD EPYC, Intel Xeon).", "r²SCAN+rVV10 relaxation, 14 runs (108 to 143 atoms): 245 to 1,366 s each on 8 vCPUs (AMD EPYC, Intel Xeon).", "r²SCAN+rVV10 single point, with a search for lower electronic states, in the DFT code, 4 runs (108 to 142 atoms): 497 to 1,037 s each on 16 vCPUs (AMD EPYC, Intel Xeon).", "rev-vdW-DF2 stresses of the perfect crystal, for its lattice, in the DFT code (1 atoms): 9 s on 16 vCPUs (AMD EPYC).", "rev-vdW-DF2 single point, with a search for lower electronic states, in the DFT code, 7 runs (108 to 143 atoms): 17 to 26 s each on one H200.", "RPBE+D4 stresses of the perfect crystal, for its lattice, in the DFT code (1 atoms): 8 s on 16 vCPUs (AMD EPYC).", "RPBE+D4 single point, with a search for lower electronic states, in the DFT code, 7 runs (108 to 143 atoms): 17 to 25 s each on one H200.", "r²SCAN+rVV10 single point, with a search for lower electronic states, in the DFT code, 9 runs (142 to 143 atoms): 41 to 101 s each on one H200.", "r²SCAN+rVV10 relaxation, 11 runs (142 to 143 atoms): 28 to 57 s each on one H200."]}